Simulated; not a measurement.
{"formula": "Cu3Si", "space_group": "I4/mmm", "property": "surface energy and work function", "of": {"face": "(1 0 1)", "terminations": ["Cu, with Cu at 0.80 Å and Si at 1.61 Å beneath it as cut", "Cu, with Si at 0.80 Å beneath it as cut"]}, "method": {"name": "r²SCAN on a slab", "program": "dft", "known_error": "In our r²SCAN tests, work functions were 0.2 eV too low on average and up to 0.7 (37 faces of 16 crystals), and five elements' mean surface energies within 21% of measurement; compounds' are untested."}, "notes": ["The surface stress is rough: in our test on one face of a metal, it went from 0.8 to 1.9 N/m with the mesh and the thickness.", "The cut breaks 41.6 Cu–Cu (2.54 Å) and 27.7 Cu–Si (2.54 Å) bonds per nm², for the two new faces together.", "The slab's two sides differ, so its energy and stress are their means, and any pair of numbers is in the order of the terminations.", "The slab is bare and stoichiometric. A learned potential (PET-OMat) chose its cut and starting positions, from which r²SCAN relaxed it, with its middle held. A reconstruction may have been missed, and no other thickness was tried."], "caution": "The crystal's structure or ground state is in some doubt; see the notes after the results.", "values": {"mean_surface_energy_J_per_m2": 1.6, "work_function_eV": [4.27, 4.19], "mean_tensile_surface_stress_averaged_over_directions_N_per_m": 0.9, "outer_atoms_move_out_from_slab_middle_A": [{"Cu": -0.23}, {"Cu": -0.15}]}, "structure": {"cell": {"a": 3.594, "c": 7.176}, "sites": [["Cu", "2a", 0, 0, 0], ["Cu", "4d", 0, 0.5, 0.25], ["Si", "2b", 0, 0, 0.5]], "relaxed_in": "r²SCAN", "starting_structure": "a calculated one from the Alexandria database", "slab": {"atoms": 20, "thickness_A": 16.1, "surface_cell": {"a": 3.59, "b": 4.4, "gamma": 114.1}}}, "ground_state": {"method": "r²SCAN", "program": "dft", "energy_above_hull_meV_per_atom": 35, "magnetic_order": "none"}, "notes_on_the_results": {"notes": ["Another cut of this face gives 1.53 J/m².", "The remaining notes are on the crystal's structure and ground state.", "Another structure of this formula, one built by analogy in space group Pmmn, lies 22 meV per atom below the crystal."]}, "run_times": {"this_property": ["The learned potential PET-OMat, first guess at the structure, which DFT may not use (4 atoms): 14 s on 4 vCPUs (AMD EPYC).", "The learned potential PET-OMat, screening and relaxations of candidate slabs, 3 runs (at most 112 atoms): from 25 s (1 face) to 1.8 min (13 faces) on 16 vCPUs (AMD EPYC), summing to 2.9 min.", "r²SCAN relaxation in a fixed cell, 5 runs (cell with vacuum, 4 steps): from 16 s (16 atoms, 121 k-points) to 69 s (40 atoms, 54 k-points) on 16 vCPUs (AMD EPYC), summing to 3.1 min.", "r²SCAN single point, 6 runs: from 25 s (8 atoms, 2,299 k-points) to 91 s (40 atoms, 117 k-points, cell with vacuum) on 16 vCPUs (AMD EPYC), summing to 4.5 min.", "r²SCAN single point, 4 runs: from 42 s (4 atoms, 4,864 k-points) to 71 s (4 atoms, 4,576 k-points) on 4 vCPUs (AMD EPYC), summing to 3.8 min.", "Together these used 3.1 vCPU-hours.", "These runs were for 5 cuts of its faces together."]}}